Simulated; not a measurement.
{"title": "On amorphous HfO₂ with 6.7 F per nm², SnCl₄ hands one Cl to one Hf atom, and leaves with one of the surface's halogen atoms", "sort": "barrier of a ligand exchange", "process": "A model of a step in thermal atomic layer etching. Materials and reagents are varied systematically, so this pair needn't be a known or workable etch.", "equation": "F* + SnCl₄ → Cl* + SnFCl₃", "notation": "A star marks what is bound to the surface. Each gas is the one written molecule, though some would condense or form dimers, as those of Al and Ga do strongly.", "surface": "amorphous HfO₂ with 6.7 F per nm². The reacting atom is one of the top Hf atoms, chosen for its bonds to F. It starts with 5 F and 1 O as neighbours, of which 1 F is terminal. Only paths that hand the ligand to that atom were searched. A deeper search found a form 0.21 eV lower in r²SCAN+rVV10, from which no path was sought.", "series": [{"series": "On fluorides and fluorinated surfaces, SnCl₄ hands one Cl to a metal atom, and leaves with one of the surface's halogen atoms", "what_changes": "the surface", "here": "amorphous HfO₂ with 6.7 F per nm²"}, {"series": "On amorphous HfO₂ with 6.7 F per nm², a reagent hands one Cl to one Hf atom, and leaves with one of the surface's halogen atoms", "what_changes": "the reagent", "here": "SnCl₄"}, {"series": "On amorphous HfO₂ with 6.7 F per nm², MCl₄ hands one Cl to one Hf atom, and leaves with one of the surface's halogen atoms", "what_changes": "the central atom M", "here": "Sn"}], "method": {"slab": "The slab was cut from a glass that the learned potential PET-MAD-S 1.6 quenched from the melt, and that r²SCAN+rVV10 relaxed to zero stress. Its lower part is held, and carries three split water molecules. That potential placed the water, and annealed the slab, and r²SCAN+rVV10 then chose among several forms. The top's F atoms took the places of the hydroxyls from four split water molecules. For this record DFT relaxed all but the 49 held atoms of the slab's 97 (Hf₂₈H₆O₅₅F₈), in a periodic cell of 11.05 by 10.82 Å at 92° (1.19 nm²) that is 30 Å high.", "dft": "Plane-wave PAW DFT, with a cutoff of 570 eV (around which the plane waves fade out), the Γ point alone, Gaussian smearing of 0.02 eV and a dipole correction. Each gas is one molecule in a box, at the same cutoff. Structures were converged on r²SCAN+rVV10's own forces, to 0.03 eV/Å unless a doubt says otherwise, by our optimiser, in which a learned potential only chooses the next point. Each energy is then a single point with a search for lower electronic states, magnetic ones included. The values in HSE06-D3(BJ), rev-vdW-DF2, RPBE and ωB97M-V are such single points on r²SCAN+rVV10's structures, and not those methods' own minima or saddles. RPBE has no dispersion term, so can put a state that dispersion binds, as it does a large adsorbed molecule, far too high.", "search": "Paths were searched with the potential PET-MAD (PET-MAD-S 1.6, learned from r²SCAN without spin), with D3(BJ) added. From 44 choices of reacting atoms it relaxed 269 poses with the bonds half made, tried to climb from 42 of them to saddles, and drove the bonds from 20 other starts, and found 20 paths, repeats included. The choices were of these sorts: Sn goes to a terminal F of the same Hf atom; Sn goes to a bridging F of the same Hf atom; Sn goes to a bridging F that isn't bonded to that Hf atom. 3 of the lowest paths were then tried in DFT. The record gives one that runs downhill from the gas if there is one, and otherwise the lowest, preferring those without side reactions. Each saddle has a negative curvature in DFT, and was followed down on both sides. A lower path, or another reaction altogether, may exist. Any barrier between the gas and the path's start wasn't searched for in DFT. Where a path's products lie above its saddle, it was ranked mostly by their energy in the potential. The potential also searched for deeper bound states, from about 30 starts in which the ligand had already passed. By the potential, none was deep enough for its rise to the products to exceed the path's largest. DFT relaxed the adsorbed complex from a given start, which was adapted from a like gas's structure on this face.", "zero_point_terms": "They are harmonic, from the vibrations of 12 atoms at and around the reacting bonds, with all the others held.", "warnings": "The optimiser's points go through the program's interface for dynamics, which can warn of a trajectory's energy whenever the search jumps to an unrelated structure. A real change of electronic state at a given structure shows against its single point, and is then listed as a doubt."}, "known_errors": ["This sort missed our check against the temperatures at which chlorosilanes begin to exchange Cl for F on fluoride powders, which tests only an order. Over 14 cases, the path's highest point over the free reagent in r²SCAN+rVV10 put 16 of 22 like pairs (73%) in the measured order, where the mark was 75% and chance gives 50%. No other reagent or sort of surface was tested. Si(CH₃)₄, which doesn't react, lay above SiCl₄ on 5 of the 5 fluorides that have both values, where the mark was 5 of 6. No single step's measured barrier was found.", "A search with twice the effort and another seed led DFT to a highest saddle or a product over 0.1 eV lower in 8 of 28 repeated cases (by up to 1.19 eV), and to another sort of outcome in 3. On bare oxides alone, it found a lower one in 4 of 7. A finer k-mesh changed 14 cases' energies by 0.003 eV on average (0.4% of their mean size), and by at most 0.01.", "Molecules and crystals passed our check of the changes between like cases, against measured or tabulated enthalpies, which include the vibrations that these energies lack. r²SCAN+rVV10's mean errors, with their shares of the enthalpies' mean size, were 0.17 eV (5%) for 19 sublimations of halides, 0.10 eV (9%) for 13 gaseous dimers and adducts, 0.31 eV (33%) for 9 gas reactions that each exchange two to four F for Cl (half of it from InF₃ alone) and 0.33 eV (35%) for 4 reactions that form gaseous acetylacetonates. In the first two groups its values mostly lie above the enthalpies. On r²SCAN+rVV10's structures the four shares were 4, 8, 50 and 52% in HSE06-D3(BJ); 11, 10, 39 and 46% in rev-vdW-DF2; 43, 42, 41 and 53% in RPBE; 4, 5, 35 and 24% in ωB97M-V.", "Energies are electronic ones, extrapolated to no smearing, with no zero-point, thermal or entropy terms and no spin–orbit coupling. They hold for this slab and coverage, and the slab's size wasn't varied for this case."], "doubts": ["This is one patch of 1.2 nm² of one glass, whose sites differ from each other and from other patches'.", "Some of these results are doubtful; see the notes after them."], "reacting_bonds": {"site_and_mechanism": "Sn goes to a terminal F of the same Hf atom", "bonds_to_form": ["Cl102–Hf55", "Sn98–F97"], "bonds_to_break": ["Sn98–Cl102"], "bonds_free_to_break_or_stay": ["F97–Hf55"]}, "outcome": "One saddle was found on the path. The step's largest rise is from the adsorbed complex to the products apart.", "values": [{"quantity": "barrier", "definition": "The energy of the saddle less that of the adsorbed complex. The path itself starts 0.87 eV above the latter, and no barrier between those two was calculated.", "eV": {"r²SCAN+rVV10": 1.04, "HSE06-D3(BJ)": 1.1, "rev-vdW-DF2": 0.9, "RPBE": 0.57, "ωB97M-V": 0.98}, "agreement": "The slab's 4 methods with dispersion span 0.20 eV, or 19% of r²SCAN+rVV10's value.", "zero_point_term_to_add_eV": {"r²SCAN+rVV10": -0.01}}, {"quantity": "saddle's energy from the gas", "definition": "The energy of the saddle less that of the reactants apart. It's negative where the saddle lies below the gas's level.", "eV": {"r²SCAN+rVV10": -0.48, "HSE06-D3(BJ)": -0.35, "rev-vdW-DF2": -0.06, "RPBE": 1.15, "ωB97M-V": -0.44}, "agreement": "The slab's 4 methods with dispersion agree on the sign, and span 0.42 eV, or 88% of r²SCAN+rVV10's value. RPBE, without dispersion, has the opposite sign to r²SCAN+rVV10.", "zero_point_term_to_add_eV": {"r²SCAN+rVV10": 0.03}}, {"quantity": "reverse barrier", "definition": "The energy of the saddle less that of the path's end.", "eV": {"r²SCAN+rVV10": 0.21, "HSE06-D3(BJ)": 0.25, "rev-vdW-DF2": 0.2, "RPBE": 0.34, "ωB97M-V": 0.21}, "agreement": "The slab's 4 methods with dispersion span 0.05 eV, or 24% of r²SCAN+rVV10's value.", "zero_point_term_to_add_eV": {"r²SCAN+rVV10": 0.0}}, {"quantity": "largest rise", "definition": "Each method's own largest rise from one state to a later one, between the reactants and the products, among the states that it calculated. In r²SCAN+rVV10 it's from the adsorbed complex to the products apart.", "eV": {"r²SCAN+rVV10": 2.09, "HSE06-D3(BJ)": 2.01, "rev-vdW-DF2": 1.55, "RPBE": 1.15, "ωB97M-V": 1.99}, "agreement": "The slab's 4 methods with dispersion span 0.54 eV, or 26% of r²SCAN+rVV10's value.", "zero_point_term_to_add_eV": {"r²SCAN+rVV10": -0.05}}, {"quantity": "adsorption energy", "definition": "The energy of the adsorbed complex less that of the reactants apart. It's negative where the gas binds. That state is a chemically bound adduct, with Sn98–F82 formed. Only places near the reacting sites were searched.", "eV": {"r²SCAN+rVV10": -1.52, "HSE06-D3(BJ)": -1.44, "rev-vdW-DF2": -0.96, "RPBE": 0.58, "ωB97M-V": -1.41}, "agreement": "The slab's 4 methods with dispersion agree on the sign, and span 0.56 eV, or 37% of r²SCAN+rVV10's value. RPBE, without dispersion, has the opposite sign to r²SCAN+rVV10.", "zero_point_term_to_add_eV": {"r²SCAN+rVV10": 0.04}}, {"quantity": "reaction energy", "definition": "The energy of the products apart less that of the reactants apart. It's negative where the step releases energy. The surface after was relaxed from this path's end, and may not be in its lowest form.", "eV": {"r²SCAN+rVV10": 0.57, "HSE06-D3(BJ)": 0.57, "rev-vdW-DF2": 0.59, "RPBE": 0.6, "ωB97M-V": 0.58}, "agreement": "The slab's 4 methods with dispersion agree on the sign, and span 0.02 eV, or 4% of r²SCAN+rVV10's value. RPBE, without dispersion, has the same sign as r²SCAN+rVV10.", "zero_point_term_to_add_eV": {"r²SCAN+rVV10": 0.0}}, {"quantity": "reaction energy before anything leaves", "definition": "The energy of the path's end less that of the reactants apart.", "eV": {"r²SCAN+rVV10": -0.69, "HSE06-D3(BJ)": -0.6, "rev-vdW-DF2": -0.26, "RPBE": 0.81, "ωB97M-V": -0.65}, "agreement": "The slab's 4 methods with dispersion agree on the sign, and span 0.43 eV, or 62% of r²SCAN+rVV10's value. RPBE, without dispersion, has the opposite sign to r²SCAN+rVV10.", "zero_point_term_to_add_eV": {"r²SCAN+rVV10": 0.03}}, {"quantity": "desorption energy of what leaves", "definition": "The energy of the products apart less that of the path's end. It includes the surface's relaxation afterwards, and no barrier to it was searched for.", "eV": {"r²SCAN+rVV10": 1.25, "HSE06-D3(BJ)": 1.17, "rev-vdW-DF2": 0.85, "RPBE": -0.21, "ωB97M-V": 1.23}, "agreement": "The slab's 4 methods with dispersion agree on the sign, and span 0.40 eV, or 32% of r²SCAN+rVV10's value. RPBE, without dispersion, has the opposite sign to r²SCAN+rVV10.", "zero_point_term_to_add_eV": {"r²SCAN+rVV10": -0.04}}, {"quantity": "reaction energy once the surface has settled", "definition": "The same equation's energy, with the surface after in the lowest form that a separate search found for the ligand on that atom. It was relaxed by DFT, at a cutoff of 570 eV throughout, and no path to it was calculated. This record's doubts don't cover that form. It counts from the lower form of the starting surface, and not from the path's own. Any moves count from a rebuilt surface, 0.21 eV below the prepared one in r²SCAN+rVV10, in which the Hf atom has 5 F and 1 O as neighbours. An O and an F beside that atom have traded sites.", "eV": {"r²SCAN+rVV10": 0.52, "rev-vdW-DF2": 0.51, "RPBE": 0.57, "HSE06-D3(BJ)": 0.46, "ωB97M-V": 0.54}, "agreement": "The slab's 4 methods with dispersion agree on the sign, and span 0.08 eV, or 15% of r²SCAN+rVV10's value. RPBE, without dispersion, has the same sign as r²SCAN+rVV10."}], "rate_constants": {"about": "log₁₀ of rates in s⁻¹ over one saddle at one site, by harmonic transition-state theory. Each takes its method's energies, and r²SCAN+rVV10's quantum vibrations of the atoms that the zero-point terms cover, with those under 50 cm⁻¹ raised to that. The spread is that of the methods with dispersion. It isn't the whole error, since tunnelling, other paths, anharmonic motion and the other atoms' entropy are left out. None is given where a barrier is too low for the theory, or from a molecule that the method binds by under 3kT. They haven't been checked against measurements, and aren't rates of growth or etching.", "tables": [{"of": "From the gas over the saddle. It's for a free site and an ideal gas at 1 Torr, and holds while adsorbed molecules mostly desorb again. None is given where they would mostly fill the site. The products lie above this saddle, so the whole step can be far slower.", "rates": [{"celsius": 150, "log10_per_second": {"r²SCAN+rVV10": null, "HSE06-D3(BJ)": null, "rev-vdW-DF2": -0.5, "RPBE": -14.9, "ωB97M-V": null}}, {"celsius": 250, "log10_per_second": {"r²SCAN+rVV10": null, "HSE06-D3(BJ)": 2.3, "rev-vdW-DF2": -0.5, "RPBE": -12.1, "ωB97M-V": 3.2}}, {"celsius": 350, "log10_per_second": {"r²SCAN+rVV10": 3.0, "HSE06-D3(BJ)": 1.9, "rev-vdW-DF2": -0.4, "RPBE": -10.2, "ωB97M-V": 2.6}, "spread_in_decades": 3.4}]}, {"of": "From the adsorbed complex over the saddle. The molecule can desorb instead, so this doesn't rank gases by how readily they react. The products lie above this saddle, so the whole step can be far slower.", "rates": [{"celsius": 150, "log10_per_second": {"r²SCAN+rVV10": 0.5, "HSE06-D3(BJ)": -0.2, "rev-vdW-DF2": 2.2, "RPBE": null, "ωB97M-V": 1.3}, "spread_in_decades": 2.4}, {"celsius": 250, "log10_per_second": {"r²SCAN+rVV10": 2.9, "HSE06-D3(BJ)": 2.3, "rev-vdW-DF2": 4.2, "RPBE": null, "ωB97M-V": 3.5}, "spread_in_decades": 1.9}, {"celsius": 350, "log10_per_second": {"r²SCAN+rVV10": 4.5, "HSE06-D3(BJ)": 4.0, "rev-vdW-DF2": 5.6, "RPBE": null, "ωB97M-V": 5.0}, "spread_in_decades": 1.6}]}, {"of": "Backwards from the path's end over the saddle. The molecule can desorb instead, so this doesn't rank gases by how readily they react.", "rates": [{"celsius": 150, "log10_per_second": {"r²SCAN+rVV10": 9.8, "HSE06-D3(BJ)": 9.3, "rev-vdW-DF2": 10.0, "RPBE": null, "ωB97M-V": 9.8}, "spread_in_decades": 0.7}, {"celsius": 250, "log10_per_second": {"r²SCAN+rVV10": 10.3, "HSE06-D3(BJ)": 9.9, "rev-vdW-DF2": 10.4, "RPBE": null, "ωB97M-V": 10.3}, "spread_in_decades": 0.5}, {"celsius": 350, "log10_per_second": {"r²SCAN+rVV10": 10.6, "HSE06-D3(BJ)": 10.3, "rev-vdW-DF2": 10.7, "RPBE": null, "ωB97M-V": 10.6}, "spread_in_decades": 0.4}]}]}, "notes": ["The potential also found a route to the products apart with no saddle, whose top it puts at +0.5 eV, so the gas may be able to leave without crossing this one.", "The bond Sn98–F97 is already made at the path's start, so the reagent is chemically bound there, and any barrier to that bond's forming is unknown."], "states": {"about": "All of these are r²SCAN+rVV10's, unless a key names another method. An atom's number is its place in the cell, and a bonded neighbour is any atom within about 1.3 times the sum of the covalent radii, which at a saddle can be a mere contact. Energies count from the surface before the step, with any arriving gas far away. An imaginary wavenumber is from DFT's curvature along a direction that the optimiser's model gave, so its size is a lower limit. A slab's gap and edges are those of the whole thin slab at its k-points, surface states and underside included, so they aren't the material's own. Where a molecule has no bound empty level, its LUMO is a state of its box. The dipole is the whole cell's, and is positive where its positive end is on top.", "in_order": [{"state": "the surface before the step", "is": "a minimum", "lengths_Å": {"F97–Hf55": 1.89}, "bonded_neighbours_Å": {"Hf55": "F97 1.89, F72 2.06, F96 2.09, F70 2.15, F94 2.16, O81 1.96", "F97": "Hf55 1.89"}, "bader_charges_e": {"Hf55": 2.81, "F97": -0.69}, "gap_eV": {"r²SCAN+rVV10": 4.34, "HSE06-D3(BJ)": 5.45}, "band_edges_from_the_vacuum_eV": {"r²SCAN+rVV10": {"highest_filled": -7.09, "lowest_empty": -2.74}, "HSE06-D3(BJ)": {"highest_filled": -7.78, "lowest_empty": -2.34}}, "dipole_e_Å": -0.4}, {"state": "the arriving gas", "is": "a molecule of SnCl₄", "lengths_Å": {"Sn98–Cl102": 2.3}, "bonded_neighbours_Å": {"Sn98": "Cl99 2.29, Cl100 2.29, Cl101 2.30, Cl102 2.30", "Cl102": "Sn98 2.30"}, "bader_charges_e": {"Sn98": 2.08, "Cl102": -0.52}, "homo_lumo_gap_eV": {"r²SCAN+rVV10": 4.75, "HSE06-D3(BJ)": 5.72}}, {"state": "the adsorbed complex", "is": "a minimum off the path, the lowest that was found with the gas whole, which may lie at another site", "energy_eV": -1.52, "lengths_Å": {"Sn98–Cl102": 2.47, "Sn98–F82": 2.06, "Sn98–F77": 2.08}, "bonded_neighbours_Å": {"F77": "Sn98 2.08, Hf73 2.15", "F82": "Sn98 2.06, Hf74 2.12", "Sn98": "F82 2.06, F77 2.08, Cl100 2.30, Cl101 2.36, Cl102 2.47, Cl99 2.56", "Cl102": "Sn98 2.47, Hf73 2.76"}, "bader_charges_e": {"F77": -0.78, "F82": -0.76, "Sn98": 2.32, "Cl102": -0.61, "sum over the atoms from the gas": 0.02}, "gap_eV": {"r²SCAN+rVV10": 3.0, "HSE06-D3(BJ)": 3.97}, "dipole_e_Å": -0.66, "other_bonds_since_the_reactants": "Hf64–Cl99, Hf73–Cl102, Hf74–Cl99, F77–Sn98 and F82–Sn98 formed, and Hf64–F82 parted"}, {"state": "the path's start", "is": "a minimum", "energy_eV": -0.65, "lengths_Å": {"Cl102–Hf55": 2.83, "Sn98–F97": 2.12, "Sn98–Cl102": 2.43, "F97–Hf55": 2.09}, "other_bonds_since_the_reactants": "Hf74–Cl101 formed"}, {"state": "the saddle", "is": "a saddle", "energy_eV": -0.48, "lengths_Å": {"Cl102–Hf55": 2.48, "Sn98–F97": 1.99, "Sn98–Cl102": 3.06, "F97–Hf55": 2.28}, "angles_deg": {"Sn98–Cl102–Hf55": 83, "F97–Hf55–Cl102": 70, "Cl102–Sn98–F97": 62, "Hf55–F97–Sn98": 119}, "imaginary_wavenumber_per_cm": 68, "bonded_neighbours_Å": {"Hf55": "O81 1.97, F72 2.04, F96 2.09, F94 2.11, F70 2.15, F97 2.28, Cl102 2.48", "F97": "Sn98 1.99, Hf55 2.28", "Sn98": "F97 1.99, F95 2.29, Cl100 2.30, Cl99 2.32, Cl101 2.37", "Cl102": "Hf55 2.48"}, "bader_charges_e": {"Hf55": 2.78, "F97": -0.74, "Sn98": 2.28, "Cl102": -0.66}, "gap_eV": {"r²SCAN+rVV10": 2.67, "HSE06-D3(BJ)": 3.64}, "dipole_e_Å": -0.53, "other_bonds_since_the_reactants": "Hf74–Cl101 and F95–Sn98 formed"}, {"state": "the path's end", "is": "a minimum", "energy_eV": -0.69, "lengths_Å": {"Cl102–Hf55": 2.4, "Sn98–F97": 2.0, "Sn98–Cl102": 4.24, "F97–Hf55": 2.2}, "bonded_neighbours_Å": {"Hf55": "O81 2.01, F72 2.08, F96 2.10, F70 2.12, F94 2.15, F97 2.20, Cl102 2.40", "F97": "Sn98 2.00, Hf55 2.20", "Sn98": "F97 2.00, F95 2.12, Cl99 2.29, Cl100 2.30, Cl101 2.37", "Cl102": "Hf55 2.40"}, "bader_charges_e": {"Hf55": 2.78, "F97": -0.75, "Sn98": 2.32, "Cl102": -0.67}, "gap_eV": {"r²SCAN+rVV10": 2.83, "HSE06-D3(BJ)": 3.82}, "dipole_e_Å": -0.55, "other_bonds_since_the_reactants": "Hf74–Cl101 and F95–Sn98 formed"}, {"state": "the surface after the step", "is": "a minimum", "lengths_Å": {"Cl102–Hf55": 2.35}, "bonded_neighbours_Å": {"Hf55": "O81 1.94, F72 2.06, F96 2.09, F70 2.14, F94 2.15, Cl102 2.35", "Cl102": "Hf55 2.35"}, "bader_charges_e": {"Hf55": 2.73, "Cl102": -0.63}, "gap_eV": {"r²SCAN+rVV10": 4.35, "HSE06-D3(BJ)": 5.45}, "band_edges_from_the_vacuum_eV": {"r²SCAN+rVV10": {"highest_filled": -7.21, "lowest_empty": -2.86}, "HSE06-D3(BJ)": {"highest_filled": -7.89, "lowest_empty": -2.44}}, "dipole_e_Å": -0.48}, {"state": "the leaving gas", "is": "a molecule of SnCl₃F", "lengths_Å": {"Sn98–F97": 1.9}, "bonded_neighbours_Å": {"F97": "Sn98 1.90", "Sn98": "F97 1.90, Cl101 2.29, Cl100 2.29, Cl99 2.29"}, "bader_charges_e": {"F97": -0.69, "Sn98": 2.24}, "homo_lumo_gap_eV": {"r²SCAN+rVV10": 4.89, "HSE06-D3(BJ)": 5.87}}]}, "structures": {"about": "Positions in Å of the reacting groups and the atoms that hold them, with the vacuum along +z. The minima and saddles are r²SCAN+rVV10's. The slab is periodic in its plane, so two bonded atoms may be printed a cell apart.", "the path's start": "Hf55 4.60 5.56 16.76; F70 6.77 5.54 16.84; F72 5.19 3.63 16.69; Hf74 4.65 1.60 15.97; O81 3.42 5.31 15.28; F94 3.17 7.07 17.12; F95 2.83 2.55 16.84; F96 5.50 7.19 15.81; F97 3.25 4.68 18.09; Sn98 3.93 3.64 19.81; Cl99 1.67 3.33 20.15; Cl100 4.68 3.34 21.99; Cl101 4.91 1.70 18.84; Cl102 5.44 5.51 19.47", "the saddle": "Hf55 4.59 5.59 16.85; F70 6.74 5.45 16.77; F72 5.07 3.60 16.76; Hf74 4.69 1.57 15.96; O81 3.37 5.28 15.34; F94 3.18 7.13 17.09; F95 2.82 2.55 16.92; F96 5.50 7.18 15.85; F97 2.77 4.77 17.94; Sn98 2.97 3.18 19.12; Cl99 0.80 2.38 19.00; Cl100 3.01 3.69 21.36; Cl101 4.70 1.59 18.87; Cl102 5.10 5.37 19.27", "the path's end": "Hf55 4.61 5.60 16.93; F70 6.67 5.27 16.61; F72 4.96 3.55 17.00; Hf74 4.72 1.55 15.97; O81 3.36 5.29 15.38; F94 3.10 7.12 17.10; F95 2.63 2.59 17.01; F96 5.52 7.17 15.86; F97 3.03 4.76 18.21; Sn98 2.94 2.96 19.08; Cl99 0.75 2.31 19.34; Cl100 3.57 3.76 21.13; Cl101 4.62 1.32 18.80; Cl102 5.36 6.44 19.05"}, "notes_on_the_results": {"doubts": ["The path's start lies 0.87 eV above the adsorbed complex. No path up to it was converged, so a higher saddle may lie there.", "In the adsorbed complex, from which the barrier counts, the gas is bonded to Hf64, Hf73, Hf74, F77 and F82 and not to the reacting site. In r²SCAN+rVV10 0.87 eV of that value is its move from there to the path's start.", "In the adsorbed complex one of the surface's F atoms, F82, has also moved 2.9 Å and left Hf64 for the Sn. Cl99 bridges Hf64 and Hf74 in its place, with its Sn–Cl bond 12% longer than in the gas. "]}, "run_times": ["search for a molecule's low forms with the learned potential OrbMol-v2, 2 runs (5 atoms): 13 to 14 s each on 8 vCPUs (AMD EPYC).", "search for the step's paths with the learned potential PET-MAD and D3(BJ) (102 atoms): 6,605 s on 16 vCPUs (AMD EPYC).", "r²SCAN+rVV10 relaxation, with the learned potential PET-MAD choosing the steps, 14 runs (97 to 102 atoms): 52 to 294 s each on 16 vCPUs (AMD EPYC, AMD EPYC 9755, Intel Xeon).", "r²SCAN+rVV10 single point, with a search for lower electronic states, 17 runs (97 to 102 atoms): 95 to 315 s each on 16 vCPUs (AMD EPYC, AMD EPYC 9755, Intel Xeon).", "r²SCAN+rVV10 relaxation of a molecule in the DFT code, with the learned potential PET-MAD choosing the steps, 3 runs (5 atoms): 15 to 27 s each on 8 vCPUs (AMD EPYC).", "r²SCAN+rVV10 single point of a molecule in the DFT code, with a search for lower electronic states, 5 runs (5 atoms): 20 to 41 s each on 8 vCPUs (AMD EPYC, Intel Xeon).", "r²SCAN+rVV10 search for saddles and their ends in the DFT code, with the learned potential PET-MAD choosing the steps (102 atoms): 1,027 s on 16 vCPUs (Intel Xeon).", "rev-vdW-DF2 single point of a molecule in the DFT code, with a search for lower electronic states, 4 runs (5 atoms): 17 to 21 s each on 8 vCPUs (AMD EPYC).", "RPBE single point of a molecule in the DFT code, with a search for lower electronic states, 4 runs (5 atoms): 8 to 12 s each on 8 vCPUs (AMD EPYC).", "HSE06-D3(BJ) single point of a molecule in the DFT code, with a search for lower electronic states, 2 runs (5 atoms): 20 to 24 s each on 8 vCPUs (AMD EPYC).", "ωB97M-V single point of a molecule in the DFT code, with a search for lower electronic states, 2 runs (5 atoms): 51 to 54 s each on 8 vCPUs (AMD EPYC).", "rev-vdW-DF2 single point, with a search for lower electronic states, 4 runs (97 to 102 atoms): 85 to 135 s each on 16 vCPUs (AMD EPYC, AMD EPYC 9755).", "RPBE single point, with a search for lower electronic states, 4 runs (97 to 102 atoms): 62 to 113 s each on 16 vCPUs (AMD EPYC, AMD EPYC 9755).", "HSE06-D3(BJ) single point, with a search for lower electronic states, 4 runs (97 to 102 atoms): 20 to 21 s each on one H100.", "ωB97M-V single point, with a search for lower electronic states, 4 runs (97 to 102 atoms): 45 to 56 s each on one H100.", "rev-vdW-DF2 single points on 4 structures in the DFT code, with a search for lower electronic states (102 atoms): 217 s on 16 vCPUs (AMD EPYC).", "RPBE single points on 4 structures in the DFT code, with a search for lower electronic states (102 atoms): 323 s on 16 vCPUs (AMD EPYC).", "HSE06-D3(BJ) single points on 4 structures in the DFT code, with a search for lower electronic states (102 atoms): 2,527 s on 16 vCPUs (AMD EPYC).", "ωB97M-V single points on 4 structures in the DFT code, with a search for lower electronic states (102 atoms): 18,498 s on 16 vCPUs (Intel Xeon).", "r²SCAN+rVV10 force constants by finite differences in the DFT code, 6 runs (97 to 102 atoms): 486 to 2,966 s each on 16 vCPUs (AMD EPYC, AMD EPYC 9755, Intel Xeon).", "r²SCAN+rVV10 force constants by finite differences in the DFT code, 2 runs (5 atoms): 98 to 102 s each on 8 vCPUs (AMD EPYC).", "search for bound states with the learned potential PET-MAD and D3(BJ), 2 runs (102 atoms): 256 to 374 s each on 16 vCPUs (AMD EPYC 9755, Intel Xeon).", "search for low forms with the learned potential PET-MAD and D3(BJ), 2 runs (92 to 97 atoms): 934 to 3,118 s each on 16 vCPUs (AMD EPYC).", "search for low forms with the learned potential PET-MAD and D3(BJ), 2 runs (92 to 97 atoms): 1,340 to 1,864 s each on 32 vCPUs (AMD EPYC, Intel Xeon).", "r²SCAN+rVV10 relaxation of a molecule in the DFT code, with the learned potential OrbMol-v2 choosing the steps, 2 runs (5 atoms): 16 to 20 s each on 16 vCPUs (AMD EPYC).", "HSE06-D3(BJ) single point of a molecule in the DFT code, with a search for lower electronic states, 2 runs (5 atoms): 8 to 11 s each on one H200.", "ωB97M-V single point of a molecule in the DFT code, with a search for lower electronic states, 2 runs (5 atoms): 11 to 16 s each on one H200."]}